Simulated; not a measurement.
{"material": "amorphous Ge₂₀Sb₁₁Te₆₉", "family": "selector and phase-change alloys", "design": {"base": "Te", "second": "Ge", "second_percent": 20, "third": "Sb", "third_percent": 11, "fourth": null, "fourth_percent": 0}, "nominal_atomic_percent": {"Ge": 20.0, "Sb": 11.0, "Te": 69.0}, "method": "One cell of this glass, which learned potentials quenched from the melt and DFT then relaxed. One cell's values scatter about the glass's. The melts were cooled under a load, which was chosen to bring six trial glasses near their measured densities. So fast a quench leaves more disorder than a real glass has, and the composition may really crystallise or unmix. The cells were relaxed in r²SCAN+rVV10 at one k-point, without spin, first by VASP and then more tightly by our DFT code, which moved this cell's atoms by up to 0.16 Å. The density, the neighbours, the spectrum and HSE06's levels are our DFT code's, of the cells as it left them. The moduli, the formation energy and any dielectric constant are VASP's, of the cells as VASP had left them. A cell counts as relaxed if no force is over 0.15 eV/Å. A learned potential proposes how the ions follow a strain or a field, and directions in which it slides are pinned. That can leave one cell's modulus a fifth too high. The moduli are Voigt's averages, an upper bound. Neighbours are counted within 0.4 Å of the sum of their covalent radii but not across four-membered rings, and their means are over the atoms. The mean bond length averages each kind of bond's median. The formation energy is from the elements' crystals and molecules, whose runs had their own cutoff and k-meshes, with no correction. The electrons' responses are plain r²SCAN's. The spectrum is our DFT code's, of independent electrons on a 2×2×2 mesh, with the empty bands raised by HSE06's shift. Tauc's line is fitted where α is 100,000 to 400,000 per cm. The index is at 1550 nm, from that spectrum alone. The index leaves out the defects' absorption, below the Tauc gap or under 0.25 eV in r²SCAN. A nearly gapless cell's index can be a fifth from the others'. In plain r²SCAN this cell's gap is 0.28 eV at Γ, but 0.01 eV on the spectrum's mesh, so a gap at Γ overstates its band gap.", "check_against_measurements": {"summary": "Against measurements on chalcogenide films and glasses, this method's mean error, and its root-mean-square error in a change, were: density 3% low and 4% (32 cases, and 1 with no value); Young's modulus 14% low and 20% (32 cases); index 7% high and 11% (18 cases); dielectric constant κ 4% high and 24% (8 cases, and 2 with no value); Tauc gap 22% low and 29% (27 cases). Over amorphous materials of all sorts, they were 1% high and 2% for 50 bond lengths, and 1% high and 13% for 53 coordination numbers. Between like materials the Tauc gap did no better than predicting no change. There were too few cases to judge dielectric constant κ. No formation energy or thermal conductivity was compared. The check didn't have our DFT code's relaxation, spectra and levels, so the errors with those are untested.", "properties": {"density": {"bar": "met", "least_change_taken_as_resolved": "10%"}, "Young's modulus": {"bar": "missed, with an error in a change of 20%, against a bar of 13% and 44% for predicting no change", "least_change_taken_as_resolved": "22%"}, "refractive index": {"bar": "missed, with an error in a change of 11%, against a bar of 3.5% and 22% for predicting no change", "least_change_taken_as_resolved": "13%"}, "mean bond length": {"bar": "missed, with an error in a change of 2.7% among films, against a bar of 2% and 22% for predicting no change", "least_change_taken_as_resolved": "4%"}, "mean coordination number": {"bar": "missed, with an error in a change of 13% (15% among films), against a bar of 10% and 69% for predicting no change", "least_change_taken_as_resolved": "17%"}}, "failed": {"Tauc gap, between like materials": "an error in a change of 29%, against a bar of 9% and 24% for predicting no change"}}, "atoms_in_the_cell": {"Ge": 20, "Sb": 10, "Te": 68}, "density_g_per_cm3": 5.673, "youngs_modulus_gpa": null, "mean_coordination": 2.531, "mean_bond_length_angstrom": 2.733, "formation_energy_ev_per_atom": 0.034, "refractive_index": 4.56, "bulk_modulus_gpa": null, "shear_modulus_gpa": null, "hse06_gap_between_levels_at_gamma_ev": 0.391, "failures": ["It gave no response to a field. As VASP had left it, its gap in r²SCAN is under 0.25 eV, which is too narrow for a finite field."], "structure_from_the_learned_potential": {"cubic_cell_side_angstrom": 14.892, "positions_angstrom": {"Ge": [[13.695, 9.5, 11.925], [8.082, 14.142, 11.089], [10.766, 5.187, 0.098], [6.353, 8.262, 5.679], [10.124, 4.251, 10.955], [14.195, 14.811, 5.173], [11.224, 0.551, 13.227], [14.376, 11.079, 4.321], [1.13, 9.34, 12.636], [11.076, 1.698, 3.074], [6.103, 7.026, 9.012], [7.291, 1.059, 4.783], [3.851, 1.956, 0.373], [0.073, 1.239, 1.769], [4.85, 0.604, 9.949], [9.302, 2.731, 6.882], [1.951, 11.233, 1.185], [10.253, 9.224, 14.465], [12.319, 12.24, 7.385], [8.057, 10.279, 2.718]], "Sb": [[4.626, 10.603, 11.486], [14.09, 5.478, 11.73], [9.901, 5.866, 4.117], [0.496, 7.996, 2.49], [7.894, 7.899, 12.045], [5.602, 12.702, 3.515], [3.696, 6.522, 12.468], [12.15, 6.013, 7.92], [13.659, 4.578, 3.5], [0.442, 3.287, 8.237]], "Te": [[5.261, 14.666, 5.777], [8.452, 3.046, 9.341], [14.277, 10.915, 8.383], [14.016, 7.762, 9.943], [6.732, 9.514, 9.722], [3.967, 10.528, 4.661], [12.513, 3.508, 10.115], [9.477, 9.245, 7.739], [6.464, 0.983, 12.183], [2.931, 0.064, 11.687], [5.152, 8.724, 13.554], [1.527, 2.648, 14.472], [14.81, 5.794, 6.939], [11.514, 3.836, 6.047], [9.823, 10.566, 12.229], [14.286, 11.078, 1.702], [2.984, 2.876, 7.005], [1.163, 7.116, 13.948], [7.782, 12.301, 12.968], [11.657, 8.344, 6.294], [12.105, 6.965, 2.659], [6.759, 13.947, 8.832], [1.527, 4.29, 10.728], [12.608, 12.882, 13.827], [8.715, 7.132, 14.814], [3.69, 6.862, 8.058], [7.199, 3.583, 5.528], [9.543, 0.307, 5.857], [0.822, 0.162, 9.855], [1.395, 5.338, 2.858], [1.106, 12.908, 5.205], [4.419, 14.306, 14.781], [4.501, 5.652, 0.255], [2.76, 14.684, 7.819], [9.577, 3.272, 13.274], [9.179, 4.095, 2.039], [10.033, 11.932, 8.588], [13.433, 11.949, 11.088], [0.469, 2.192, 4.915], [12.678, 8.355, 14.051], [5.442, 4.56, 3.061], [3.127, 9.004, 1.92], [2.095, 11.609, 13.49], [6.204, 11.053, 1.108], [7.888, 6.463, 7.215], [4.017, 2.203, 3.02], [2.909, 11.957, 8.684], [4.326, 6.459, 5.348], [6.392, 5.558, 11.179], [11.848, 11.508, 4.915], [12.898, 14.425, 2.975], [5.792, 3.393, 14.24], [12.918, 2.983, 1.229], [4.759, 3.126, 9.124], [5.022, 11.15, 7.161], [7.086, 0.626, 2.201], [10.406, 10.716, 1.668], [9.682, 14.888, 1.484], [10.28, 6.829, 10.759], [8.016, 11.797, 4.815], [13.592, 1.591, 12.305], [10.536, 14.846, 10.702], [2.796, 13.606, 2.123], [7.514, 7.732, 3.285], [12.833, 14.837, 7.412], [14.83, 14.702, 14.207], [0.382, 8.823, 5.217], [2.536, 8.942, 10.439]]}}, "structure_relaxed_by_dft": {"cubic_cell_side_angstrom": 14.92, "positions_angstrom": {"Ge": [[13.626, 9.454, 11.888], [8.005, 14.162, 11.235], [10.75, 5.248, 0.144], [6.752, 8.579, 5.888], [10.142, 4.335, 11.066], [14.137, 14.882, 5.186], [11.335, 0.524, 13.182], [14.395, 11.126, 4.294], [1.046, 9.242, 12.594], [11.01, 1.877, 2.846], [6.183, 6.886, 9.062], [7.41, 1.08, 4.799], [4.013, 1.8, 0.361], [14.816, 1.079, 1.856], [4.734, 0.538, 10.082], [9.398, 2.702, 6.953], [1.955, 11.196, 1.081], [10.275, 9.316, 14.398], [12.41, 12.296, 7.461], [8.078, 10.282, 2.674]], "Sb": [[4.527, 10.533, 11.405], [14.086, 5.447, 11.764], [9.921, 5.88, 4.157], [0.453, 8.008, 2.471], [7.893, 7.924, 12.058], [5.647, 12.813, 3.318], [3.726, 6.443, 12.728], [12.227, 6.001, 7.859], [13.727, 4.644, 3.601], [0.417, 3.245, 8.321]], "Te": [[5.198, 14.791, 5.651], [8.476, 3.254, 9.354], [14.445, 11.071, 8.486], [14.038, 7.688, 9.939], [6.579, 9.466, 9.622], [4.094, 10.652, 4.647], [12.459, 3.491, 10.142], [9.57, 9.263, 7.784], [6.407, 1.014, 12.297], [2.739, 14.805, 11.693], [5.097, 8.752, 13.563], [1.618, 2.475, 14.672], [14.906, 5.761, 6.941], [11.549, 3.825, 5.931], [9.781, 10.593, 12.123], [14.314, 11.102, 1.676], [2.949, 2.818, 7.098], [1.122, 7.042, 13.994], [7.722, 12.249, 13.009], [11.825, 8.462, 6.351], [12.08, 6.972, 2.659], [6.718, 14.016, 8.974], [1.534, 4.315, 10.738], [12.512, 13.008, 13.897], [8.741, 7.212, 14.811], [3.804, 6.485, 7.97], [7.293, 3.597, 5.609], [9.564, 0.235, 6.006], [0.723, 0.105, 9.737], [1.428, 5.385, 2.895], [1.034, 12.996, 5.198], [4.687, 14.282, 14.5], [4.509, 5.611, 0.445], [2.787, 14.649, 7.806], [9.642, 3.244, 13.348], [9.099, 4.208, 2.043], [10.123, 11.968, 8.654], [13.53, 11.956, 11.089], [0.504, 2.188, 4.887], [12.699, 8.449, 14.114], [4.805, 4.296, 3.771], [3.089, 9.013, 1.953], [1.982, 11.541, 13.416], [6.205, 11.05, 1.063], [7.992, 6.461, 7.226], [4.02, 1.784, 3.046], [3.102, 11.839, 8.469], [4.419, 7.148, 5.381], [6.469, 5.498, 11.299], [11.886, 11.575, 4.996], [12.66, 14.473, 3.081], [5.928, 3.446, 14.512], [13.001, 3.072, 1.251], [4.723, 3.032, 9.227], [5.373, 11.582, 6.908], [7.224, 0.541, 2.202], [10.37, 10.833, 1.568], [9.792, 0.264, 0.957], [10.323, 6.906, 10.82], [8.069, 11.926, 4.684], [13.688, 1.591, 12.307], [10.438, 14.883, 10.733], [2.897, 13.54, 1.84], [7.484, 7.82, 3.391], [12.825, 14.913, 7.483], [14.805, 14.699, 14.289], [0.311, 8.852, 5.201], [2.438, 8.857, 10.424]]}}, "structure_as_vasp_had_left_it": {"cubic_cell_side_angstrom": 14.931, "positions_angstrom": {"Ge": [[13.636, 9.462, 11.892], [7.995, 14.163, 11.261], [10.745, 5.258, 0.127], [6.765, 8.591, 5.888], [10.148, 4.362, 11.072], [14.131, 14.882, 5.183], [11.395, 0.414, 13.216], [14.408, 11.131, 4.303], [1.046, 9.245, 12.606], [10.987, 1.902, 2.79], [6.182, 6.907, 9.062], [7.415, 1.056, 4.814], [4.032, 1.811, 0.351], [14.805, 1.088, 1.894], [4.727, 0.531, 10.073], [9.403, 2.702, 6.96], [1.971, 11.201, 1.088], [10.291, 9.338, 14.409], [12.416, 12.288, 7.46], [8.092, 10.295, 2.678]], "Sb": [[4.527, 10.552, 11.43], [14.095, 5.452, 11.781], [9.93, 5.895, 4.164], [0.445, 8.013, 2.472], [7.894, 7.952, 12.065], [5.643, 12.813, 3.341], [3.729, 6.447, 12.725], [12.228, 6.007, 7.876], [13.732, 4.657, 3.616], [0.41, 3.243, 8.331]], "Te": [[5.19, 14.794, 5.672], [8.483, 3.258, 9.363], [14.461, 11.061, 8.466], [14.058, 7.691, 9.941], [6.591, 9.488, 9.64], [4.068, 10.638, 4.659], [12.468, 3.496, 10.154], [9.571, 9.266, 7.797], [6.403, 1.022, 12.308], [2.738, 14.808, 11.702], [5.105, 8.757, 13.582], [1.632, 2.49, 14.663], [14.911, 5.765, 6.945], [11.554, 3.826, 5.935], [9.787, 10.607, 12.127], [14.336, 11.098, 1.682], [2.954, 2.823, 7.109], [1.121, 7.044, 14.012], [7.719, 12.247, 13.038], [11.83, 8.467, 6.359], [12.096, 6.988, 2.663], [6.729, 14.015, 8.982], [1.538, 4.317, 10.754], [12.6, 12.968, 13.894], [8.748, 7.246, 14.83], [3.799, 6.517, 7.957], [7.287, 3.577, 5.615], [9.575, 0.229, 6.026], [0.711, 0.105, 9.749], [1.43, 5.384, 2.905], [1.036, 13.008, 5.198], [4.707, 14.304, 14.489], [4.505, 5.612, 0.444], [2.789, 14.665, 7.813], [9.639, 3.268, 13.35], [9.096, 4.223, 2.04], [10.125, 11.971, 8.664], [13.573, 11.969, 11.081], [0.488, 2.186, 4.92], [12.711, 8.45, 14.125], [4.812, 4.291, 3.756], [3.095, 9.008, 1.958], [1.986, 11.552, 13.428], [6.204, 11.063, 1.076], [7.987, 6.454, 7.226], [4.009, 1.79, 3.04], [3.095, 11.85, 8.495], [4.426, 7.162, 5.366], [6.467, 5.514, 11.3], [11.891, 11.58, 4.987], [12.658, 14.49, 3.064], [5.953, 3.459, 14.52], [13.016, 3.098, 1.247], [4.726, 3.037, 9.243], [5.361, 11.557, 6.921], [7.223, 0.483, 2.229], [10.381, 10.871, 1.566], [9.787, 0.356, 0.826], [10.324, 6.934, 10.8], [8.066, 11.909, 4.717], [13.696, 1.584, 12.327], [10.434, 14.893, 10.769], [2.923, 13.548, 1.843], [7.501, 7.826, 3.386], [12.833, 14.909, 7.493], [14.881, 14.747, 14.317], [0.308, 8.853, 5.212], [2.447, 8.86, 10.436]]}}, "notes_on_the_results": {"why_null": "Values of youngs_modulus_gpa, bulk_modulus_gpa and shear_modulus_gpa that aren't known to be sound are left out."}, "run_times": ["melt and quench on a learned NEP in LAMMPS, and an anneal on PET-MAD-S 1.6, 6 runs (98 to 102 atoms): 685 to 958 s each on 4 vCPUs (AMD EPYC, Intel Xeon).", "r²SCAN+rVV10 relaxation in our DFT code, 6 runs (98 to 102 atoms): 72 to 145 s each on 8 vCPUs (AMD EPYC).", "r²SCAN optical spectrum and HSE06 levels in our DFT code, 6 runs (98 to 102 atoms): 119 to 261 s each on 16 vCPUs (AMD EPYC, Intel Xeon)."]}